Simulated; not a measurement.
{"formula": "ZrRhPd2", "space_group": "P4/mmm", "property": "relaxed structure and formation energy", "method": {"name": "r²SCAN", "program": "dft", "known_error": "On alloys and other crystals with few anions or none in our tests, it missed measured formation enthalpies by 0.05 eV per atom and volumes by 1.5% on average. Its competing phases and elements may have used any of our builds. Put on one zero, their energies agreed within 0.13 meV per atom in nine of ten, but about one magnetic run in fifty ended in another state."}, "notes": ["A learned potential took the relaxation's first steps, and DFT finished it. No distortion of lower symmetry was looked for, except any that an order of spins or orbitals brings, so the crystal may be unstable against one.", "The hull is built from a list of measured and predicted phases of these elements, in the same method. Most of those were relaxed by a learned potential and then loosely by DFT, which in a few left the potential's cell as it was.", "In our tests the cohesive energies of 22 transition metals missed by 0.4 eV per atom on average, and a compound carries its elements' errors in proportion.", "The states at the Fermi level are averaged over about 0.1 eV.", "The formation energy is relative to ω-Zr (lower in r²SCAN than its usual form), fcc Rh and fcc Pd (ferromagnetic in r²SCAN, unlike the real metal; the moments lower that metal by about 10 meV per Pd atom).", "Our list of phases has no other structure of this formula, so none was compared."], "values": {"formation_energy_eV_per_atom": -0.788, "energy_above_hull_meV_per_atom": 28, "cohesive_energy_eV_per_atom": 5.62, "band_gap_eV": 0.0, "states_at_fermi_level_per_eV_per_atom": 0.71, "unenhanced_sommerfeld_coefficient_mJ_per_K2_per_mol_of_atoms": 1.67, "density_g_per_cm3": 10.76, "volume_Å3_per_atom": 15.7, "magnetic_order": "none", "dimensions_of_bonding": 3, "is_polar": false, "nearest_neighbours_Å": {"Pd–Pd": 2.78, "Zr–Rh": 2.78}, "neighbours": {"Zr": "4 Rh at 2.78 Å and 8 Pd at 2.83 Å [cuboctahedron]", "Rh": "4 Zr at 2.78 Å and 8 Pd at 2.83 Å [cuboctahedron]", "Pd": "4 Pd at 2.78 Å, 4 Zr at 2.83 Å and 4 Rh at 2.83 Å [cuboctahedron]"}, "shortest_distances_of_other_pairs_Å": {"Zr–Zr": 3.93, "Rh–Rh": 3.93}, "lowest_mixture_of_other_formulas": [{"formula": "Zr2RhPd5", "space_group": "Pbam", "share_of_atoms": 0.8, "formation_energy_eV_per_atom": -0.835, "structure_is_from": "OQMD"}, {"formula": "ZrRh3", "space_group": "Pm-3m", "share_of_atoms": 0.2, "formation_energy_eV_per_atom": -0.74, "structure_is_from": "the Materials Project"}], "energy_above_that_mixture_meV_per_atom": 28}, "structure": {"cell": {"a": 3.934, "c": 4.058}, "sites": [["Zr", "1a", 0, 0, 0], ["Rh", "1c", 0.5, 0.5, 0], ["Pd", "2e", 0, 0.5, 0.5]], "relaxed_in": "r²SCAN", "before_relaxation": {"source": "a calculated one from the Alexandria database", "space_group": "P4/mmm", "cell": {"a": 3.97, "c": 4.09}, "sites": [["Zr", "1a", 0, 0, 0], ["Rh", "1c", 0.5, 0.5, 0], ["Pd", "2e", 0, 0.5, 0.5]]}}, "notes_on_the_results": {"notes": ["No lower state came from starting with parallel or opposed spins."]}, "run_times": {"relaxation_and_ground_state": ["The learned potential PET-MAD, first guess at the structure, which DFT may not use (4 atoms): 11 s on 4 vCPUs (AMD EPYC).", "r²SCAN single point, 11 runs: from 5 s (4 atoms, 490 k-points, light settings) to 16 s (8 atoms, 250 k-points, spin-polarised, light settings) on 4 vCPUs (AMD EPYC), summing to 95 s.", "r²SCAN relaxation (4 atoms, 588 k-points, 5 steps): 10 s on 4 vCPUs (AMD EPYC).", "r²SCAN relaxation (4 atoms, 3,168 k-points, 4 steps): 9 s on 16 vCPUs (AMD EPYC).", "r²SCAN single point with band energies (4 atoms, 686 k-points, bands at 307 k-points): 10 s on 4 vCPUs (AMD EPYC).", "Together these used 11 vCPU-minutes."]}}